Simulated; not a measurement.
{"formula": "C7H5MnNO5", "space_group": "P2_1/c", "property": "band gap", "method": {"name": "HSE06, without phonons or spin–orbit coupling", "program": "dft", "known_error": "In our tests on eight chalcogenides of divalent manganese, HSE06 missed the measured gap by 0.3 eV on average, and was about 1 eV too narrow in the one oxide."}, "notes": ["Whether the gap is direct is judged in the zone of the magnetic cell, which is twice as large as the crystal's primitive cell and folds its bands.", "Excitations within a partly filled d shell can absorb light far below this gap.", "The remaining notes are on the crystal's structure and ground state.", "r²SCAN+rVV10 can choose the wrong magnetic order, or give one to a crystal that really has none."], "values": {"band_gap_eV": 3.31, "gap_type": "direct", "least_direct_gap_eV": 3.31}, "structure": {"cell": {"a": 6.528, "b": 14.673, "c": 9.281, "beta": 123.77}, "sites": [["N", "4e", 0.2255, 0.0897, 0.4657], ["H", "4e", 0.016, 0.654, 0.2669], ["H", "4e", 0.1706, 0.6466, 0.6052], ["H", "4e", 0.2107, 0.5107, 0.43], ["H", "4e", 0.3593, 0.6793, 0.5665], ["H", "4e", 0.4585, 0.013, 0.685], ["Mn", "4e", 0.3896, 0.2196, 0.6141], ["C", "4e", 0.0239, 0.5744, 0.793], ["C", "4e", 0.0449, 0.0883, 0.2965], ["C", "4e", 0.0616, 0.508, 0.2942], ["C", "4e", 0.1, 0.1627, 0.7934], ["C", "4e", 0.2184, 0.5734, 0.9677], ["C", "4e", 0.3094, 0.0098, 0.549], ["C", "4e", 0.3396, 0.66, 0.061], ["O", "4e", 0.1251, 0.1812, 0.9355], ["O", "4e", 0.1734, 0.2117, 0.7208], ["O", "4e", 0.3422, 0.6375, 0.6424], ["O", "4e", 0.364, 0.7205, 0.9725], ["O", "4e", 0.4106, 0.6673, 0.2163]], "relaxed_in": "r²SCAN+rVV10", "starting_structure": "a measured one from the Crystallography Open Database"}, "ground_state": {"method": "r²SCAN+rVV10", "program": "dft", "energy_above_hull_meV_per_atom": 178, "band_gap_eV": 1.7, "magnetic_order": "antiferromagnetic"}, "run_times": {"this_property": ["HSE06 single point with band energies (152 atoms, 4 k-points, bands at 1 k-point, spin-polarised): 2.3 min on 32 vCPUs (AMD EPYC)."]}}